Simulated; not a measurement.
{"formula": "Ge2SeS", "space_group": "Pmc2_1", "property": "Pockels effect", "method": {"name": "r²SCAN perturbation theory for χ⁽²⁾, the Raman tensors and the Born charges, and r²SCAN+rVV10 finite displacements for the vibrations at Γ, in a clamped cell at 0 K and at low optical frequency", "program": "The DFT code, with our own scripts for combining those by Veithen, Gonze and Ghosez's formula", "known_error": "In our tests on three crystals whose gaps in r²SCAN are under 1.5 eV, CdSe's r was 0.9 times the measured one, GaAs's 1.4 times, and CuCl's had the wrong sign."}, "notes": ["r is in Voigt's notation, with x, y and z along a, b and c. Symmetry gives the entries that aren't listed, and all change sign in the inverted crystal.", "Each largest value is over all polarisations of the light and directions of the field. The field's sense, which isn't given, is the one that makes r positive, and its parts' signs follow that.", "A field E changes the refractive index n by −n³rE/2.", "The remaining notes are on the crystal's structure and ground state.", "The gap in r²SCAN+rVV10 is typically 20 to 30% too narrow, by our tests."], "structure": {"cell": {"a": 3.703, "b": 4.499, "c": 10.748}, "sites": [["Ge", "2a", 0, 0.1086, 0], ["Ge", "2b", 0.5, 0.3558, 0.2485], ["Se", "2a", 0, 0.2617, 0.7685], ["S", "2b", 0.5, 0.2392, 0.4682]], "relaxed_in": "r²SCAN+rVV10", "starting_structure": "a calculated one from the Materials Project"}, "values": {"largest_r_pm_per_V": 7.62, "largest_n3r_pm_per_V": 305, "largest_n3r_over_the_permittivity_along_the_field_pm_per_V": 16.0, "of_the_largest_r": {"light_polarised": "along c", "field": "along c", "electrons_part_pm_per_V": 1.53, "ions_part_pm_per_V": 6.09, "clamped_permittivity_along_the_field": 19.1, "vibrations_that_give_most": [{"frequency_cm-1": 176, "part_pm_per_V": 4.42, "kinetic_energy": "51% on Se and 48% on Ge"}, {"frequency_cm-1": 39, "part_pm_per_V": 2.07, "kinetic_energy": "59% on Ge, 29% on Se and 12% on S"}, {"frequency_cm-1": 93, "part_pm_per_V": 1.74, "kinetic_energy": "70% on Ge and 23% on Se"}]}, "r_pm_per_V": {"r33": -7.62, "r23": -1.17, "r42": -0.88, "r51": -0.62, "r13": -0.15}, "electrons_parts_pm_per_V": {"r33": -1.53, "r23": 0.11, "r42": 0.1, "r51": 0.2, "r13": 0.19}, "ions_parts_pm_per_V": {"r33": -6.09, "r23": -1.28, "r42": -0.98, "r51": -0.81, "r13": -0.34}, "refractive_indices_for_light_polarised": {"along a": 3.508, "along b": 3.385, "along c": 3.421}}, "ground_state": {"method": "r²SCAN+rVV10", "program": "dft", "energy_above_hull_meV_per_atom": 31, "magnetic_order": "none"}, "notes_on_the_results": {"notes": ["The electrons' response keeps r²SCAN's own gap, which is about 1.3 eV on its k-mesh, though a mesh can miss the band edges. The cell is clamped, as above its acoustic resonances, so the part that a piezoelectric strain adds is left out.", "The product n³r is largest for about the same light and field as r.", "The ratio of n³r to the clamped permittivity along the field is largest for about the same light and field as r."]}, "run_times": {"this_property": ["r²SCAN DFPT Raman tensors and χ⁽²⁾ with their ground state (8 atoms, 90 k-points, 840-point k-mesh for the density and further k-points of its own for the field's response): 6.6 min on 16 vCPUs (AMD EPYC).", "r²SCAN+rVV10 finite-difference Γ-point phonons with their ground state (8 atoms, 120 k-points): 42 s on 16 vCPUs (AMD EPYC).", "r²SCAN DFPT permittivity and Born charges with their ground state (8 atoms, 120 k-points, 360-point k-mesh for the density and further k-points of its own for the field's response): 6.0 min on 4 vCPUs (Intel Xeon Platinum 8488C).", "Together these used 2.4 vCPU-hours."]}}